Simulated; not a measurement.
{"formula": "Ca2NbN3", "space_group": "C2/c", "property": "electric field gradients and quadrupole couplings", "method": {"name": "r²SCAN", "program": "dft", "known_error": "In our tests on 74 crystals, 83 quadrupole couplings of various elements lay typically 10% from the measured ones, and within 25% four times in five, though small ones can be far off."}, "notes": ["The gradients are for atoms at rest. Vzz is the tensor's principal value of largest size. A coupling is the size of eQVzz/h, for the isotope's tabulated quadrupole moment Q (Stone, IAEA, INDC(NDS)-0833, 2021). A site's number counts its element's sites in the structure's order.", "The remaining notes are on the crystal's structure and ground state.", "The gap in r²SCAN is typically 20 to 30% too narrow, by our tests."], "caution": "Some of these results are doubtful; see the notes after them.", "structure": {"cell": {"a": 10.573, "b": 5.133, "c": 6.346, "beta": 107.61}, "sites": [["Ca", "8f", 0.1718, 0.0009, 0.0862], ["Nb", "4e", 0, 0.4402, 0.25], ["N", "4e", 0, 0.0802, 0.25], ["N", "8f", 0.1414, 0.4968, 0.0698]], "relaxed_in": "r²SCAN", "starting_structure": "a calculated one from the Open Quantum Materials Database"}, "values": {"sites": {"Ca": {"Vzz_1e21_V_per_m2": -2.5, "asymmetry": 0.86, "isotope": "43Ca", "quadrupole_coupling_size_MHz": 2.47, "highest_NQR_line_MHz": 0.486}, "Nb": {"Vzz_1e21_V_per_m2": 13.8, "asymmetry": 0.08, "Vzz_axis": "along b (towards a neighbouring N)", "isotope": "93Nb", "quadrupole_coupling_size_MHz": 107, "highest_NQR_line_MHz": 17.8}, "N1": {"Vzz_1e21_V_per_m2": 0.9, "asymmetry": 0.13, "isotope": "14N", "quadrupole_coupling_size_MHz": 0.446, "highest_NQR_line_MHz": 0.35}, "N2": {"Vzz_1e21_V_per_m2": 1.21, "asymmetry": 0.13, "isotope": "14N", "quadrupole_coupling_size_MHz": 0.6, "highest_NQR_line_MHz": 0.469}}}, "ground_state": {"method": "r²SCAN", "program": "dft", "energy_above_hull_meV_per_atom": 10, "magnetic_order": "none"}, "notes_on_the_results": {"notes": ["By Löwdin's projections, Nb's d orbitals hold 3.50 electrons, and dxy + dx²−y² − (dxz + dyz)/2 − dz² is −0.14, with z along the axis of Vzz. These counts move charge from anions to cations, so they compare only between sites with like neighbours, and to about 0.03 electron. A positive imbalance makes Vzz more positive, but uneven p orbitals, which aren't counted, often outweigh it.", "Where the asymmetry is near 1, Vzz's sign and axis say little.", "The remaining notes are on the crystal's structure and ground state.", "The crystal lies 10 meV per atom above another structure of this formula, one from our own calculations in space group Cc."]}, "run_times": {"this_property": ["r²SCAN single point with electric field gradients (12 atoms, 240 k-points): 12 s on 4 vCPUs (AMD EPYC).", "r²SCAN single point (12 atoms, 240 k-points): 18 s on 4 vCPUs (AMD EPYC).", "Together these used 2.0 vCPU-minutes."]}}